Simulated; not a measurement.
{"formula": "Li2MgNpS4", "space_group": "P2/m", "property": "refractive index and optical absorption", "method": {"name": "r²SCAN by independent particles, moved to HSE06's gap, without excitons, local fields, phonons or spin–orbit coupling", "program": "dft", "known_error": "We have no test on magnets, and in our tests on 54 other crystals with direct gaps over 1.2 eV, it missed the refractive index measured below the gap by 3% on average."}, "notes": ["In a magnet one shift for all transitions is crude, and those within an ion's own shell, which colour many such crystals, are missing. With Np, spin–orbit coupling could lower the edge by anything from almost nothing to about 1.2 eV, and no value from this spectrum is corrected for that. If p, d or f levels of Np form a band edge, spin–orbit coupling mixes them, which can brighten a weak or forbidden transition, though not one that parity forbids, and can shrink the spread between polarisations. r²SCAN misplaces the f levels of Np, so the transitions from or to them are unreliable.", "Spin–orbit coupling, which is left out, splits a partly filled f shell, and may change the gap and this spectrum markedly.", "The onsets share the error of HSE06's gap. We have no test on such magnets, and in our tests on four magnetic dioxides of actinides HSE06 missed the measured gap by 0.3 eV on average.", "The remaining notes are on the crystal's structure and ground state.", "A partly filled 5f shell has several states in r²SCAN, and a calculation can end in one that is up to 0.1 eV per atom above the lowest, with another gap and another ranking of the magnetic orders.", "The ground state's moments on neptunium are the spins alone, without the orbital moments that spin–orbit coupling brings. The real moments on neptunium, and their order, may be quite different, or they may vanish.", "r²SCAN puts the filled 5f levels of neptunium too high and the empty ones too low, so the real gap may be much wider than r²SCAN's.", "r²SCAN can choose the wrong magnetic order, or give one to a crystal that really has none."], "structure": {"cell": {"a": 6.502, "b": 3.869, "c": 6.497, "beta": 108.89}, "sites": [["Li", "1a", 0, 0, 0], ["Li", "1e", 0.5, 0.5, 0], ["Mg", "1f", 0, 0.5, 0.5], ["Np", "1g", 0.5, 0, 0.5], ["S", "2m", 0.2404, 0, 0.7394], ["S", "2n", 0.2475, 0.5, 0.2492]], "relaxed_in": "r²SCAN", "starting_structure": "a calculated one from the Alexandria database"}, "values": {"refractive_index_at_long_wavelengths": 2.34, "electronic_permittivity": 5.48, "refractive_index_at_589_nm": 2.49, "refractive_index_at_589_nm_by_polarisation": {"at 40° from c": 2.37, "at 21° from a": 2.53, "along b": 2.55}, "birefringence_at_long_wavelengths": 0.144, "birefringence_at_589_nm": 0.182, "abbe_number": null, "onset_of_direct_absorption_at_1_per_μm_eV": 2.7, "onset_above_band_gap_eV": 0.18, "onset_of_direct_absorption_at_10_per_μm_eV": 2.79, "direct_absorption_at_589_nm_per_μm": 0, "efficiency_of_an_ideal_solar_cell_0.5_μm_thick_by_direct_absorption_percent": 8.7}, "ground_state": {"method": "r²SCAN", "program": "dft", "energy_above_hull_meV_per_atom": 5, "magnetic_order": "antiferromagnetic"}, "notes_on_the_results": {"notes": ["Every transition is moved up by 1.20 eV, which makes the least direct gap 2.57 eV, as in HSE06. The band gap in HSE06 is 2.52 eV, and without phonons nothing is absorbed between the two.", "The transition across r²SCAN's least direct gap is forbidden or nearly so: its Kane energy 2|p|²/m is under 0.01 eV. The first transition at that point whose mean Kane energy is 1 eV or more lies 2.65 eV higher.", "Some polarisation reaches 1 per μm at 2.67 eV, and at 3.16 eV all of them do, a spread of 0.49 eV. The first polarisation lies at 45° from c and the last at 34° from c, 79° apart.", "Up to 10 eV, the mean ε₂, smoothed by 0.1 eV, has peaks of 1.4 at 2.9 eV, 5.2 at 5.5 eV, 5.1 at 6.4 eV and 9.3 at 9.0 eV.", "The mean index rises by 0.1764 from 656 to 486 nm, for an Abbe number of 8.4, which doesn't count, since the crystal absorbs at or near those wavelengths.", "Sunlight (AM1.5G) offers 6.0 mA/cm² above the band gap of 2.52 eV, of which a film 500 nm thick on a mirror, with no reflection at its front, absorbs 4.3. With only the radiative loss of a perfect absorber with that gap, a film's efficiency would be 8.7%."]}, "run_times": {"this_property": ["HSE06 single point with band energies, with its SCF unconverged, 2 runs (16 atoms, 30 k-points, bands at 10 k-points, spin-polarised): 79 s to 1.8 min each on 16 vCPUs (Intel Xeon).", "PBEsol+U single point, 3 runs (16 atoms, 8 k-points, spin-polarised): 11 to 77 s each on 4 vCPUs (Intel Xeon), summing to 1.8 min.", "PBEsol+U search for the lowest filling of the orbitals (16 atoms, 8 k-points, spin-polarised, light settings): 3.4 min on 4 vCPUs (Intel Xeon).", "HSE06 single point with band energies (16 atoms, 30 k-points, bands at 10 k-points, spin-polarised): 9.5 min on 16 vCPUs (Intel Xeon).", "r²SCAN single point with independent-particle optics, 2 runs (16 atoms, 120 k-points, spin-polarised): 64 s (1 k-point for the optics, 47 empty bands) and 7.0 min (85 empty bands, k·p interpolation between the k-points) on 16 vCPUs (Intel Xeon).", "Together these used 5.9 vCPU-hours."]}}